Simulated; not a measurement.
{"material": "amorphous Tm₀.₇Al₀.₃O₀.₉₁N₀.₃₉ on Si", "family": "amorphous insulators on silicon, germanium and other cubic channels", "design": {"channel": "Si", "host": "Tm", "guest": "Al", "share": 0.3, "nitrogen": 0.3}, "what": "one cell of amorphous Tm₀.₇Al₀.₃O₀.₉₁N₀.₃₉", "formula": "Al14Tm32N18O42", "method": "Quenched from the melt with the learned potential PET-MAD, which also gave the vibrations, and relaxed with its cell in r²SCAN (our DFT code). The gap with vibrations is from one snapshot, so its difference from the gap at rest is noisy. A gap is at Γ. It passes over one filled level for every 20 anions, and up to as many empty ones that are spread over fewer than ten atoms. The optical permittivity is from r²SCAN in VASP.", "check_against_measurements": {"summary": "This method failed its check, against internal photoemission from one group on 12 channels and photoemission from seven groups on silicon. Between channels, a change in the insulator's conduction edge over the channel's valence edge was 0.68 eV off (root mean square), where 0.5 was allowed and predicting no change gives 0.70. A change of insulator was 0.69 eV off for electrons, against 0.64, and 0.87 for holes, against 0.92. Without silica, both were about twice as far off as predicting no change. Against internal photoemission, the conduction edges of insulators other than silica lay 0.5 eV too low on silicon, on average, and 0.5 eV too high on germanium. Barriers for holes were 0.7 eV too high on average, and Al₂O₃'s and HfO₂'s on silicon 0.9 to 2.3 eV too high. Nine of the alloy channels weren't compared, SiGe among them. The channel's gap, which the barrier for electrons subtracts, is unchecked, as are the density, the permittivity and the bonds.", "properties": {}}, "known_limit": "Where our DFT code holds a lanthanide's 4f shell in the core, it uses pslibrary's PAW files with an added f projector. That projector was set by agreement with VASP, so a repeat in VASP isn't wholly independent.", "caveats": ["The learned potential treated Tm as Lu. DFT has Tm with its 4f shell in the core, so the edges leave out any 4f levels.", "By our own rule, a cell is partly crystallised if its cations' strongest Bragg peak is over half a perfect crystal's. Glassy ones have 0.15 to 0.4 of it, and some lie between.", "The hybrid's gaps of these glasses can miss those of real films by about 2 eV either way. Silica's is 9.9 eV against a measured 8.9 (Afanas'ev and Stesmans, 2000)."], "quench_ps": 14.1, "partly_crystallised": false, "density_g_cm3": 7.788, "optical_permittivity_zz": 4.201, "gap_ev": {"r2scan": 2.853, "hse06": 3.579, "dielectric_dependent_pbe0": 4.211, "dielectric_dependent_pbe0_with_vibrations": 4.174}, "cations": {"Al": {"anions_around": 4.214, "median_bond_angstrom": 1.839}, "Tm": {"anions_around": 6.125, "median_bond_angstrom": 2.279}}, "largest_force_left_ev_angstrom": 0.018, "structure_from_learned_potential": {"lattice_angstrom": [[11.265, 0.0, 0.0], [0.0, 11.265, 0.0], [0.0, 0.0, 11.265]], "sites_fractional": [["O", 0.0368, 0.766, 0.6775], ["Al", 0.9057, 0.808, 0.6021], ["Tm", 0.8976, 0.9864, 0.3373], ["Tm", 0.8056, 0.3379, 0.0336], ["Al", 0.128, 0.7192, 0.7974], ["Al", 0.3153, 0.1398, 0.1369], ["O", 0.6667, 0.3093, 0.1666], ["O", 0.1869, 0.4591, 0.5847], ["O", 0.099, 0.3751, 0.2817], ["N", 0.6517, 0.141, 0.4593], ["O", 0.6518, 0.4478, 0.69], ["O", 0.4277, 0.7662, 0.9743], ["Tm", 0.2987, 0.0377, 0.3819], ["Tm", 0.481, 0.9193, 0.0857], ["N", 0.3171, 0.0072, 0.0249], ["Tm", 0.7438, 0.6127, 0.699], ["Al", 0.6342, 0.753, 0.2504], ["Tm", 0.4858, 0.2653, 0.3806], ["Al", 0.4976, 0.4037, 0.6853], ["Al", 0.3998, 0.3585, 0.9277], ["O", 0.946, 0.9459, 0.5323], ["O", 0.568, 0.7073, 0.5352], ["O", 0.996, 0.3717, 0.0486], ["N", 0.0604, 0.591, 0.3798], ["N", 0.3132, 0.2576, 0.0257], ["Al", 0.3737, 0.7213, 0.2483], ["Tm", 0.8938, 0.6866, 0.3146], ["N", 0.3935, 0.4197, 0.3095], ["O", 0.8937, 0.0684, 0.1688], ["Tm", 0.1602, 0.9226, 0.1098], ["N", 0.9226, 0.3872, 0.4997], ["O", 0.8759, 0.4817, 0.2493], ["Tm", 0.114, 0.9893, 0.636], ["O", 0.9626, 0.1672, 0.3673], ["O", 0.4601, 0.8891, 0.7142], ["Tm", 0.6879, 0.4797, 0.2361], ["N", 0.1419, 0.8494, 0.8992], ["Tm", 0.3274, 0.9054, 0.852], ["Tm", 0.6788, 0.2247, 0.7997], ["N", 0.8511, 0.1928, 0.6335], ["O", 0.699, 0.7698, 0.1058], ["Tm", 0.2335, 0.482, 0.39], ["N", 0.2778, 0.6795, 0.7358], ["Tm", 0.4662, 0.0783, 0.6303], ["Tm", 0.2042, 0.1511, 0.9074], ["O", 0.0641, 0.0621, 0.0083], ["O", 0.626, 0.0276, 0.1636], ["O", 0.4468, 0.9567, 0.4786], ["N", 0.431, 0.125, 0.2518], ["Tm", 0.5616, 0.1904, 0.0789], ["Tm", 0.1564, 0.7676, 0.3785], ["O", 0.2181, 0.8945, 0.5052], ["O", 0.8637, 0.3023, 0.8505], ["O", 0.4255, 0.5021, 0.5799], ["O", 0.9592, 0.6722, 0.1277], ["O", 0.2715, 0.8522, 0.2514], ["Tm", 0.7237, 0.318, 0.538], ["Tm", 0.5725, 0.6253, 0.0084], ["O", 0.1843, 0.0929, 0.2234], ["Al", 0.7117, 0.761, 0.4894], ["Tm", 0.8361, 0.6988, 0.9944], ["O", 0.5418, 0.2875, 0.9093], ["O", 0.7368, 0.5196, 0.0382], ["O", 0.8779, 0.8786, 0.9394], ["Tm", 0.0312, 0.2002, 0.1917], ["N", 0.7343, 0.8667, 0.3607], ["O", 0.4971, 0.8339, 0.2591], ["O", 0.6817, 0.6921, 0.8588], ["O", 0.3362, 0.672, 0.4044], ["O", 0.0985, 0.1647, 0.5667], ["O", 0.7005, 0.6427, 0.3443], ["Al", 0.9754, 0.4383, 0.3586], ["Tm", 0.2408, 0.2614, 0.6468], ["Tm", 0.6295, 0.8719, 0.7909], ["Tm", 0.2954, 0.6282, 0.9618], ["O", 0.5425, 0.2605, 0.6453], ["N", 0.2595, 0.6107, 0.1669], ["O", 0.6256, 0.4097, 0.4067], ["Tm", 0.3936, 0.7894, 0.569], ["N", 0.5176, 0.6162, 0.2092], ["N", 0.4261, 0.4982, 0.0066], ["O", 0.6407, 0.0561, 0.7237], ["O", 0.0922, 0.2755, 0.7894], ["N", 0.7513, 0.836, 0.645], ["Tm", 0.7621, 0.0308, 0.5814], ["Al", 0.9505, 0.1987, 0.7607], ["Al", 0.395, 0.5027, 0.1692], ["Tm", 0.5851, 0.0007, 0.3452], ["N", 0.8546, 0.6707, 0.522], ["O", 0.7318, 0.167, 0.9795], ["O", 0.3489, 0.1903, 0.4987], ["O", 0.1092, 0.5917, 0.9087], ["N", 0.2818, 0.0784, 0.7404], ["O", 0.9117, 0.5465, 0.7539], ["Al", 0.9652, 0.2282, 0.5116], ["Al", 0.3004, 0.5268, 0.6799], ["N", 0.3527, 0.3972, 0.7721], ["O", 0.0137, 0.8482, 0.2911], ["Al", 0.0114, 0.951, 0.9031], ["Tm", 0.9984, 0.5516, 0.577], ["Tm", 0.0149, 0.431, 0.8641], ["Tm", 0.7669, 0.9958, 0.0482], ["Tm", 0.0749, 0.53, 0.1452], ["Tm", 0.5121, 0.5613, 0.4185], ["O", 0.5948, 0.9635, 0.9479], ["O", 0.9948, 0.0479, 0.7823]]}, "structure_after_r2scan": {"lattice_angstrom": [[11.337, -0.084, 0.14], [-0.084, 11.162, 0.2], [0.14, 0.2, 11.308]], "sites_fractional": [["O", 0.0322, 0.7786, 0.6849], ["Al", 0.9057, 0.8105, 0.5997], ["Tm", 0.9014, 0.9999, 0.3303], ["Tm", 0.818, 0.2836, 0.0602], ["Al", 0.1216, 0.7181, 0.8029], ["Al", 0.3068, 0.1323, 0.1332], ["O", 0.6602, 0.3042, 0.1749], ["O", 0.1927, 0.4648, 0.5804], ["O", 0.1008, 0.383, 0.2818], ["N", 0.6472, 0.1386, 0.4652], ["O", 0.6543, 0.4432, 0.701], ["O", 0.4246, 0.7609, 0.9704], ["Tm", 0.293, 0.0538, 0.3896], ["Tm", 0.4686, 0.9144, 0.0892], ["N", 0.3134, 0.0078, 0.0191], ["Tm", 0.7522, 0.6092, 0.7035], ["Al", 0.6367, 0.7521, 0.2485], ["Tm", 0.4936, 0.2667, 0.3714], ["Al", 0.4967, 0.4061, 0.6936], ["Al", 0.3891, 0.353, 0.9316], ["O", 0.9466, 0.9503, 0.5232], ["O", 0.5658, 0.7194, 0.5239], ["O", 0.9992, 0.365, 0.0566], ["N", 0.0612, 0.6, 0.3781], ["N", 0.2854, 0.2604, 0.03], ["Al", 0.3767, 0.7125, 0.2458], ["Tm", 0.8953, 0.6954, 0.3094], ["N", 0.3986, 0.4224, 0.3147], ["O", 0.8783, 0.1207, 0.158], ["Tm", 0.1501, 0.9099, 0.1086], ["N", 0.9269, 0.3911, 0.5013], ["O", 0.8832, 0.4939, 0.2505], ["Tm", 0.1121, 0.9867, 0.6351], ["O", 0.966, 0.1766, 0.3663], ["O", 0.4581, 0.8879, 0.7107], ["Tm", 0.6974, 0.4814, 0.2295], ["N", 0.137, 0.8465, 0.9017], ["Tm", 0.3235, 0.9033, 0.8501], ["Tm", 0.6734, 0.2277, 0.8053], ["N", 0.8547, 0.1942, 0.634], ["O", 0.7164, 0.7709, 0.1117], ["Tm", 0.235, 0.4877, 0.3811], ["N", 0.2692, 0.678, 0.7387], ["Tm", 0.4718, 0.0807, 0.6258], ["Tm", 0.1957, 0.1458, 0.9048], ["O", 0.0577, 0.0519, 0.0107], ["O", 0.6135, 0.0248, 0.163], ["O", 0.4395, 0.9626, 0.4762], ["N", 0.4228, 0.1281, 0.2469], ["Tm", 0.5509, 0.1925, 0.0841], ["Tm", 0.1601, 0.7748, 0.3728], ["O", 0.2166, 0.8942, 0.5025], ["O", 0.8651, 0.2867, 0.863], ["O", 0.4343, 0.5141, 0.5909], ["O", 0.9725, 0.6893, 0.1248], ["O", 0.2779, 0.8405, 0.2323], ["Tm", 0.7207, 0.3181, 0.5393], ["Tm", 0.5783, 0.6238, 0.0079], ["O", 0.1805, 0.0829, 0.2258], ["Al", 0.7151, 0.7634, 0.4874], ["Tm", 0.8442, 0.6937, 0.9942], ["O", 0.5229, 0.2732, 0.9078], ["O", 0.743, 0.5234, 0.0436], ["O", 0.8721, 0.88, 0.9376], ["Tm", 0.0506, 0.217, 0.193], ["N", 0.7421, 0.8723, 0.3546], ["O", 0.5, 0.8291, 0.264], ["O", 0.6891, 0.6899, 0.8588], ["O", 0.3353, 0.6712, 0.4029], ["O", 0.1056, 0.1659, 0.5558], ["O", 0.7022, 0.6431, 0.3448], ["Al", 0.9787, 0.4473, 0.3591], ["Tm", 0.2428, 0.2617, 0.6426], ["Tm", 0.6251, 0.8671, 0.7904], ["Tm", 0.3004, 0.6165, 0.9556], ["O", 0.5399, 0.2646, 0.6482], ["N", 0.2659, 0.5991, 0.1664], ["O", 0.6287, 0.4105, 0.4068], ["Tm", 0.3926, 0.7915, 0.5646], ["N", 0.523, 0.6162, 0.2055], ["N", 0.4352, 0.4893, 0.0071], ["O", 0.6404, 0.0571, 0.728], ["O", 0.0887, 0.2757, 0.7821], ["N", 0.7505, 0.8345, 0.6422], ["Tm", 0.7633, 0.032, 0.5836], ["Al", 0.9483, 0.1967, 0.7614], ["Al", 0.4019, 0.4987, 0.1689], ["Tm", 0.5837, 0.996, 0.347], ["N", 0.8579, 0.6733, 0.5218], ["O", 0.7114, 0.156, 0.9791], ["O", 0.356, 0.1964, 0.4969], ["O", 0.1042, 0.5862, 0.9237], ["N", 0.2775, 0.0766, 0.7338], ["O", 0.9193, 0.547, 0.7576], ["Al", 0.9698, 0.2315, 0.5112], ["Al", 0.2993, 0.5281, 0.6797], ["N", 0.3468, 0.3986, 0.7771], ["O", 0.0212, 0.8655, 0.2787], ["Al", 0.0079, 0.9472, 0.9033], ["Tm", 0.0044, 0.5528, 0.5753], ["Tm", 0.0106, 0.4223, 0.8712], ["Tm", 0.7557, 0.9831, 0.0523], ["Tm", 0.0766, 0.5362, 0.1369], ["Tm", 0.5171, 0.563, 0.4191], ["O", 0.5997, 0.939, 0.9562], ["O", 0.9979, 0.0476, 0.782]]}, "run_times": ["r²SCAN and HSE06 on the channel's crystal in our DFT code (8 atoms): 26 s on 16 vCPUs (Intel Xeon).", "melt, quench and vibrations of the glass with PET-MAD, 6 runs (106 atoms): 1,789 to 2,173 s each on 4 vCPUs (AMD EPYC).", "r²SCAN relaxation of the glass in our DFT code, 6 runs (106 atoms): 152 to 330 s each on 16 vCPUs (AMD EPYC, Intel Xeon).", "levels of the glass in our DFT code, once with HSE06 and twice with dielectric-dependent PBE0, 6 runs (106 atoms): 190 to 588 s each on 16 vCPUs (AMD EPYC, Intel Xeon).", "melt and quench of the insulator on the channel with PET-MAD, 10 runs (224 atoms): 635 to 2,392 s each on 16 vCPUs (AMD EPYC, Intel Xeon).", "r²SCAN relaxation of the stack in our DFT code, 10 runs (224 atoms): 173 to 443 s each on 16 vCPUs (AMD EPYC, Intel Xeon)."]}